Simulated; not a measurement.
{"formula": "Mn3Al4", "space_group": "C2/m", "property": "electric field gradients and quadrupole couplings", "method": {"name": "r²SCAN", "program": "dft", "known_error": "In our tests on 74 crystals, none a known magnet or with a U, 83 quadrupole couplings lay typically 10% from the measured ones, but small ones can be far off, and in four salts with nearly degenerate d orbitals Fe's Mössbauer splittings were mostly 1.6 to 3 times too large."}, "notes": ["The gradients are for atoms at rest. Vzz is the tensor's principal value of largest size. A coupling is the size of eQVzz/h, for the isotope's tabulated quadrupole moment Q (Stone, IAEA, INDC(NDS)-0833, 2021). A site's number counts its element's sites in the structure's order.", "The gradients are those of the magnetic state, whose order, uneven filling of the orbitals or slight distortion can give a site a gradient or an asymmetry that the structure's symmetry forbids. Where it makes a site's atoms differ, the largest is given. An NQR line leaves out the hyperfine field of that order, which would split it.", "The remaining notes are on the crystal's structure and ground state.", "The crystal's structure is within 0.1 Å of space group Immm.", "r²SCAN can give a metal moments that are too large, or that the real one lacks, and can choose the wrong order.", "r²SCAN's large moments on Mn made several metals' volumes over 5% too large in our tests."], "caution": "Some of these results are doubtful; see the notes after them.", "structure": {"cell": {"a": 19.5, "b": 2.846, "c": 3.699, "beta": 100.58}, "sites": [["Mn", "2a", 0, 0, 0], ["Mn", "4i", 0.2849, 0, 0.2921], ["Al", "4i", 0.1453, 0, 0.1397], ["Al", "4i", 0.4305, 0, 0.4341]], "relaxed_in": "r²SCAN", "starting_structure": "a calculated one from the Alexandria database"}, "values": {"sites": {"Mn1": {"Vzz_1e21_V_per_m2": 2.81, "asymmetry": 0.1, "isotope": "55Mn", "quadrupole_coupling_size_MHz": 22.4, "highest_NQR_line_MHz": 6.7}, "Mn2": {"Vzz_1e21_V_per_m2": 1.37, "asymmetry": 0.85, "isotope": "55Mn", "quadrupole_coupling_size_MHz": 11.0, "highest_NQR_line_MHz": 2.97}, "Al1": {"Vzz_1e21_V_per_m2": 1.36, "asymmetry": 0.97, "Vzz_axis": "along b (towards a neighbouring Al)", "isotope": "27Al", "quadrupole_coupling_size_MHz": 4.83, "highest_NQR_line_MHz": 1.29}, "Al2": {"Vzz_1e21_V_per_m2": 1.06, "asymmetry": 0.18, "Vzz_axis": "along b (towards a neighbouring Al)", "isotope": "27Al", "quadrupole_coupling_size_MHz": 3.77, "highest_NQR_line_MHz": 1.12}}}, "ground_state": {"method": "r²SCAN", "program": "dft", "energy_above_hull_meV_per_atom": 121, "magnetic_order": "antiferromagnetic", "kind_of_order_is_decided_in_this_method": false}, "notes_on_the_results": {"notes": ["By Löwdin's projections, Al1's p orbital along the axis of Vzz holds 0.74 electrons, and the two across it 0.87 each on average; Al2's p orbital along the axis of Vzz holds 0.74 electrons, and the two across it 0.83 each on average. These counts move charge from anions to cations, so they compare only between sites with like neighbours, and to about 0.03 electron. In our tests an imbalance of under 0.2 electron followed the gradient poorly.", "At Mn1 and Mn2, a coarser mesh of k-points may change the gradient by up to a quarter, or by 0.04 × 10²¹ V/m² where it is small.", "Where the asymmetry is near 1, Vzz's sign and axis say little.", "The remaining notes are on the crystal's structure and ground state.", "The crystal's relaxation began in space group I4/mmm with 7 atoms in the primitive cell, and didn't keep that symmetry.", "The magnetic order is undecided, since the lowest states are too close to rank with confidence."]}, "run_times": {"this_property": ["r²SCAN single point with electric field gradients, 2 runs (14 atoms, spin-polarised): 17 s (480 k-points) and 45 s (1,152 k-points) on 16 vCPUs (AMD EPYC).", "r²SCAN single point (14 atoms, 480 k-points, spin-polarised): 29 s on 16 vCPUs (AMD EPYC).", "Together these used 24 vCPU-minutes."]}}